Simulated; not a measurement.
{"formula": "Al5C3N", "space_group": "P6_3/mmc", "property": "infrared spectrum", "method": {"name": "r²SCAN, from the harmonic vibrations at Γ and the Born charges", "program": "dft", "known_error": "In our tests of r²SCAN on 200 measured infrared and Raman lines of 41 crystals, half of the frequencies were within 1.6% and nine in ten within 7%, soft ones worst, but no intensity was compared with a measurement."}, "notes": ["By symmetry, the optical modes are 3A1g + 3E1g + 5E2g, seen in Raman spectra alone; 5A2u + 5E1u, seen in infrared spectra alone; and 5B1g + 4B2u + 4E2u, seen in neither.", "The lines are at their harmonic, transverse frequencies. Stability away from Γ wasn't calculated. Only some are described one by one, mostly the strongest. Intensities are areas, averaged over directions and for a mole of the formula as it's written. A relative one has the largest as 100, and is null where symmetry forbids the line. Brackets give the direction of the field that is absorbed. Only the main shares of the kinetic energy are given. A line with no motion named may still stretch bonds.", "The remaining notes are on the crystal's structure and ground state.", "A measured crystal that otherwise matches it is reported with a distortion to a lower symmetry, which the calculated one lacks.", "The gap in r²SCAN is typically 20 to 30% too narrow, by our tests."], "caution": "Some of these results are doubtful; see the notes after them.", "structure": {"cell": {"a": 3.328, "c": 20.804}, "sites": [["Al", "2c", "1/3", "2/3", 0.25], ["Al", "4e", 0, 0, 0.1541], ["Al", "4f", "1/3", "2/3", 0.0479], ["C", "2a", 0, 0, 0], ["C", "4f", "1/3", "2/3", 0.1401], ["N", "2b", 0, 0, 0.25]], "relaxed_in": "r²SCAN", "starting_structure": "a measured one from the Crystallography Open Database"}, "values": {"infrared_active_lines": 10, "strongest_line_cm-1": 759, "its_intensity_km_per_mol": 3545, "total_intensity_km_per_mol": 13555, "highest_polar_longitudinal_frequency_cm-1": 893, "lines": [{"frequency_cm-1": 91, "symmetry": "E2g", "relative_intensity": null, "raman_active": true, "kinetic_energy": "Al 70%, C 18%"}, {"frequency_cm-1": 226, "symmetry": "A2u (∥ c)", "relative_intensity": 32, "raman_active": false, "kinetic_energy": "Al 74%, C 25%"}, {"frequency_cm-1": 433, "symmetry": "E1u (⊥ c)", "relative_intensity": 94, "raman_active": false, "kinetic_energy": "C 83%, Al 17%", "motion": "stretches Al–C"}, {"frequency_cm-1": 531, "symmetry": "A2u (∥ c)", "relative_intensity": 87, "raman_active": false, "kinetic_energy": "Al 34%, C 33%, N 33%", "motion": "stretches Al–C and Al–N"}, {"frequency_cm-1": 647, "symmetry": "E1u (⊥ c)", "relative_intensity": 35, "raman_active": false, "kinetic_energy": "N 70%, Al 30%", "motion": "stretches Al–N"}, {"frequency_cm-1": 659, "symmetry": "A2u (∥ c)", "relative_intensity": 30, "raman_active": false, "kinetic_energy": "C 71%, N 18%", "motion": "stretches Al–C"}, {"frequency_cm-1": 759, "symmetry": "E1u (⊥ c)", "relative_intensity": 100, "raman_active": false, "kinetic_energy": "C 71%, Al 29%", "motion": "stretches Al–C"}, {"frequency_cm-1": 806, "symmetry": "A2u (∥ c)", "relative_intensity": 3, "raman_active": false, "kinetic_energy": "C 45%, N 40%, Al 15%", "motion": "stretches Al–C and Al–N"}, {"frequency_cm-1": 860, "symmetry": "B1g", "relative_intensity": null, "raman_active": false, "kinetic_energy": "C 71%, Al 28%", "motion": "stretches Al–C"}], "all_absorbing_lines_cm-1": [168, 226, 300, 389, 433, 531, 647, 659, 759, 806], "their_relative_intensities": [2, 32, 0, 0, 94, 87, 35, 30, 100, 3]}, "ground_state": {"method": "r²SCAN", "program": "dft", "energy_above_hull_meV_per_atom": 46, "magnetic_order": "none"}, "notes_on_the_results": {"notes": ["The second strongest line, at 433 cm⁻¹, is 94% as strong as the strongest, so a small error could make them change places.", "The Born charges, as means over directions and each element's atoms, are 2.56 for Al, −3.21 for C and −3.18 for N.", "The remaining notes are on the crystal's structure and ground state.", "The crystal's relaxation began in space group P6_3mc with 18 atoms in the primitive cell, and ended within 0.03 Å of the higher symmetry of space group P6_3/mmc."]}, "run_times": {"this_property": ["r²SCAN DFPT Γ-point phonons, permittivity and Born charges with their ground state (18 atoms, 128 k-points, 128-point k-mesh for the field's response in a reduced basis): 82 s on 16 vCPUs (AMD EPYC)."]}}